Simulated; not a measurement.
{"series": "Core levels after adsorption of GaMe3 on the metals, nitrides and oxides that meet in selective deposition", "what_changes": "the surface", "about": "These values are gathered from the members' own records, and the series may have further members that aren't given here. A pair of members is compared in the methods that have both. The methods disagree on it if two put it in opposite orders, each by more than any stated margin, and it's otherwise too close to tell if one is within that margin. Signs are counted likewise. A percentage is null where the mean size is within the margin. Agreement between methods doesn't show that they're right.", "quantities": [{"quantity": "Ga 2p3/2 binding energy from the Fermi level, in eV", "methods_and_checks": ["Plane-wave PAW DFT in VASP 6.6.1, as the difference of total energies with and without a core hole, corrected on a surface for the hole's periodic images. Each functional takes the same structure, which r²SCAN+rVV10 in our DFT code relaxed, mostly from a learned potential's proposal. Each element's binding energies are tied to one measured line, so the functionals' agreement on their size shows little, and it's their changes between members that test them. The runs have a frozen core, and on our test molecules r²SCAN's 2p shifts of Al, Si, P and S were on average 6 to 7% larger than all-electron PySCF's, by up to 0.6 eV, and some metals' were off by as large a share or more. A small shift whose initial- and final-state parts nearly cancel can be off by a larger one. A member with unlike atoms of an element gives the sort that its note names. Unless the quantity names an element, that atom can be of another element from one member to the next, as the one that binds comes first. Outside metals each face has its own zero, its vacuum level, so a change of binding energy between faces includes that of their potentials, and spectra wouldn't show it as it stands. Members can differ in their site and coverage, and their own records have the known errors."], "members": [{"member": "bare Co(0001)", "note": "2p3/2 of Ga in GaMe3, bonded to 3 C, and to 3 Co of the surface; its sort is unchecked against measurements", "r²SCAN": 1115.7, "RPBE": 1115.72, "PBEsol": 1115.66}, {"member": "bare Ru(0001)", "note": "2p3/2 of Ga in GaMe3, bonded to 3 C, and to 3 Ru of the surface; its sort is unchecked against measurements", "r²SCAN": 1116.2, "RPBE": 1116.15, "PBEsol": 1116.12}, {"member": "Ru(0001), with a quarter layer of O in hcp hollows (2×2)", "note": "2p3/2 of Ga in GaMe3, bonded to 3 C, and to O of the surface; its sort is unchecked against measurements", "r²SCAN": 1115.96, "RPBE": 1115.93, "PBEsol": 1115.83}, {"member": "bare Mo(110)", "note": "2p3/2 of Ga in GaMe3, bonded to 3 C, and to 3 Mo of the surface; its sort is unchecked against measurements", "r²SCAN": 1116.17, "RPBE": 1116.13, "PBEsol": 1116.1}, {"member": "Mo(110), with half a layer of O in threefold hollows (2×1)", "note": "2p3/2 of Ga in GaMe3, bonded to 3 C, and to O of the surface; its sort is unchecked against measurements", "r²SCAN": 1116.6, "RPBE": 1116.54, "PBEsol": 1116.46}, {"member": "bare W(110)", "note": "2p3/2 of Ga in GaMe3, bonded to 3 C, and to 3 W of the surface; its sort is unchecked against measurements", "r²SCAN": 1116.14, "RPBE": 1116.13, "PBEsol": 1116.11}, {"member": "bare TiN(100)", "note": "2p3/2 of Ga in GaMe3, bonded to 3 C, and to N of the surface; its own record has a doubt; its sort is unchecked against measurements. With a hole in every cell the work function is under 2 eV, so the species probably draws too many electrons.", "r²SCAN": 1117.47, "RPBE": 1117.32, "PBEsol": 1117.22}, {"member": "TiN(111), with a full layer of O in the places of the next N, and H on one O in three", "note": "2p3/2 of Ga in GaMe3, bonded to 3 C, and to O of the surface; its own record has a doubt; its sort is unchecked against measurements. With a hole in every cell the work function is under 2 eV, so the species probably draws too many electrons.", "r²SCAN": 1116.8, "RPBE": 1116.69, "PBEsol": 1116.63}], "agreement": {"margin": 0.1, "all methods": {"on_each_member's_sign": {"agree": 8, "disagree": 0}, "on_each_pair's_order": {"agree": 25, "disagree": 0, "too_close_to_tell": 3}}, "RPBE against r²SCAN": {"on_each_member's_sign": {"agree": 8, "disagree": 0}, "on_each_pair's_order": {"agree": 25, "disagree": 0, "too_close_to_tell": 3}, "mean_difference": -0.0537, "mean_absolute_difference_as_percent_of_the_mean_size": 0.0, "mean_absolute_difference_in_changes_between_members_as_percent_of_their_mean_size": 9.9}, "PBEsol against r²SCAN": {"on_each_member's_sign": {"agree": 8, "disagree": 0}, "on_each_pair's_order": {"agree": 25, "disagree": 0, "too_close_to_tell": 3}, "mean_difference": -0.114, "mean_absolute_difference_as_percent_of_the_mean_size": 0.0, "mean_absolute_difference_in_changes_between_members_as_percent_of_their_mean_size": 13.6}}}, {"quantity": "shift from free GaMe3's Ga bonded to 3 C, in eV", "methods_and_checks": ["Plane-wave PAW DFT in VASP 6.6.1, as the difference of total energies with and without a core hole, corrected on a surface for the hole's periodic images. Each functional takes the same structure, which r²SCAN+rVV10 in our DFT code relaxed, mostly from a learned potential's proposal. Each element's binding energies are tied to one measured line, so the functionals' agreement on their size shows little, and it's their changes between members that test them. The runs have a frozen core, and on our test molecules r²SCAN's 2p shifts of Al, Si, P and S were on average 6 to 7% larger than all-electron PySCF's, by up to 0.6 eV, and some metals' were off by as large a share or more. A small shift whose initial- and final-state parts nearly cancel can be off by a larger one. A member with unlike atoms of an element gives the sort that its note names. Unless the quantity names an element, that atom can be of another element from one member to the next, as the one that binds comes first. Outside metals each face has its own zero, its vacuum level, so a change of binding energy between faces includes that of their potentials, and spectra wouldn't show it as it stands. Members can differ in their site and coverage, and their own records have the known errors."], "members": [{"member": "bare Co(0001)", "note": "2p3/2 of Ga in GaMe3, bonded to 3 C, and to 3 Co of the surface; counted from free GaMe3's Ga bonded to 3 C; its sort is unchecked against measurements", "r²SCAN": -2.44, "RPBE": -2.51, "PBEsol": -2.31}, {"member": "bare Ru(0001)", "note": "2p3/2 of Ga in GaMe3, bonded to 3 C, and to 3 Ru of the surface; counted from free GaMe3's Ga bonded to 3 C; its sort is unchecked against measurements", "r²SCAN": -1.91, "RPBE": -1.99, "PBEsol": -1.78}, {"member": "Ru(0001), with a quarter layer of O in hcp hollows (2×2)", "note": "2p3/2 of Ga in GaMe3, bonded to 3 C, and to O of the surface; counted from free GaMe3's Ga bonded to 3 C; its sort is unchecked against measurements", "r²SCAN": -1.99, "RPBE": -2.05, "PBEsol": -1.94}, {"member": "bare Mo(110)", "note": "2p3/2 of Ga in GaMe3, bonded to 3 C, and to 3 Mo of the surface; counted from free GaMe3's Ga bonded to 3 C; its sort is unchecked against measurements", "r²SCAN": -2.36, "RPBE": -2.43, "PBEsol": -2.23}, {"member": "Mo(110), with half a layer of O in threefold hollows (2×1)", "note": "2p3/2 of Ga in GaMe3, bonded to 3 C, and to O of the surface; counted from free GaMe3's Ga bonded to 3 C; its sort is unchecked against measurements", "r²SCAN": -1.46, "RPBE": -1.56, "PBEsol": -1.46}, {"member": "bare W(110)", "note": "2p3/2 of Ga in GaMe3, bonded to 3 C, and to 3 W of the surface; counted from free GaMe3's Ga bonded to 3 C; its sort is unchecked against measurements", "r²SCAN": -2.11, "RPBE": -2.19, "PBEsol": -2.05}, {"member": "bare TiN(100)", "note": "2p3/2 of Ga in GaMe3, bonded to 3 C, and to N of the surface; counted from free GaMe3's Ga bonded to 3 C; its own record has a doubt; its sort is unchecked against measurements. With a hole in every cell the work function is under 2 eV, so the species probably draws too many electrons.", "r²SCAN": -2.98, "RPBE": -3.07, "PBEsol": -2.94}, {"member": "TiN(111), with a full layer of O in the places of the next N, and H on one O in three", "note": "2p3/2 of Ga in GaMe3, bonded to 3 C, and to O of the surface; counted from free GaMe3's Ga bonded to 3 C; its own record has a doubt; its sort is unchecked against measurements. With a hole in every cell the work function is under 2 eV, so the species probably draws too many electrons.", "r²SCAN": -2.88, "RPBE": -2.96, "PBEsol": -2.89}, {"member": "β-Si₃N₄(0001) with 6.0 NH₂ and 6.0 NH per nm²", "note": "2p3/2 of Ga in GaMe3, bonded to 3 C, and to N of the surface; counted from free GaMe3's Ga bonded to 3 C; its sort is unchecked against measurements", "r²SCAN": -3.12, "HSE06": -3.13, "PBEsol": -3.15}, {"member": "hydroxylated α-Al₂O₃(0001), with 15.3 bridging OH per nm²", "note": "2p3/2 of Ga in GaMe3, bonded to 3 C, and to O of the surface; counted from free GaMe3's Ga bonded to 3 C; its sort is unchecked against measurements", "r²SCAN": -2.22, "HSE06": -2.23, "PBEsol": -2.25}, {"member": "hydroxylated monoclinic HfO₂(-111), with 2.3 terminal OH and 2.3 bridging OH per nm²", "note": "2p3/2 of Ga in GaMe3, bonded to 3 C, and to O of the surface; counted from free GaMe3's Ga bonded to 3 C; its sort is unchecked against measurements", "r²SCAN": -1.88, "HSE06": -1.88, "PBEsol": -1.93}, {"member": "amorphous SiO₂ with 4.1 OH per nm²", "note": "2p3/2 of Ga in GaMe3 (which has no bond to the surface), bonded to 3 C; counted from free GaMe3's Ga bonded to 3 C; its sort is unchecked against measurements", "r²SCAN": -0.91, "HSE06": -0.92, "PBEsol": -0.96}, {"member": "α-cristobalite SiO₂(101) with 4.9 single silanols per nm²", "note": "2p3/2 of Ga in GaMe3, bonded to 3 C, and to O of the surface; counted from free GaMe3's Ga bonded to 3 C; its sort is unchecked against measurements", "r²SCAN": -1.2, "HSE06": -1.21, "PBEsol": -1.24}, {"member": "α-cristobalite SiO₂(101) with 2.4 OSiMe₃ and 2.4 OH per nm²", "note": "2p3/2 of Ga in GaMe3, bonded to 3 C, and to O of the surface; counted from free GaMe3's Ga bonded to 3 C; its sort is unchecked against measurements", "r²SCAN": -1.86, "HSE06": -1.88, "PBEsol": -1.93}], "agreement": {"margin": 0.1, "all methods": {"on_each_member's_sign": {"agree": 14, "disagree": 0}, "on_each_pair's_order": {"agree": 81, "disagree": 0, "too_close_to_tell": 10}}, "PBEsol against r²SCAN": {"on_each_member's_sign": {"agree": 14, "disagree": 0}, "on_each_pair's_order": {"agree": 81, "disagree": 0, "too_close_to_tell": 10}, "mean_difference": 0.0186, "mean_absolute_difference_as_percent_of_the_mean_size": 2.8, "mean_absolute_difference_in_changes_between_members_as_percent_of_their_mean_size": 11.0}, "RPBE against r²SCAN": {"on_each_member's_sign": {"agree": 8, "disagree": 0}, "on_each_pair's_order": {"agree": 25, "disagree": 0, "too_close_to_tell": 3}, "mean_difference": -0.0788, "mean_absolute_difference_as_percent_of_the_mean_size": 3.5, "mean_absolute_difference_in_changes_between_members_as_percent_of_their_mean_size": 2.4}, "HSE06 against r²SCAN": {"on_each_member's_sign": {"agree": 6, "disagree": 0}, "on_each_pair's_order": {"agree": 14, "disagree": 0, "too_close_to_tell": 1}, "mean_difference": -0.01, "mean_absolute_difference_as_percent_of_the_mean_size": 0.5, "mean_absolute_difference_in_changes_between_members_as_percent_of_their_mean_size": 0.7}}}, {"quantity": "C 1s binding energy from the Fermi level, in eV", "methods_and_checks": ["Plane-wave PAW DFT in VASP 6.6.1, as the difference of total energies with and without a core hole, corrected on a surface for the hole's periodic images. Each functional takes the same structure, which r²SCAN+rVV10 in our DFT code relaxed, mostly from a learned potential's proposal. Each element's binding energies are tied to one measured line, so the functionals' agreement on their size shows little, and it's their changes between members that test them. The runs have a frozen core, and on our test molecules r²SCAN's 2p shifts of Al, Si, P and S were on average 6 to 7% larger than all-electron PySCF's, by up to 0.6 eV, and some metals' were off by as large a share or more. A small shift whose initial- and final-state parts nearly cancel can be off by a larger one. A member with unlike atoms of an element gives the sort that its note names. Unless the quantity names an element, that atom can be of another element from one member to the next, as the one that binds comes first. Outside metals each face has its own zero, its vacuum level, so a change of binding energy between faces includes that of their potentials, and spectra wouldn't show it as it stands. Members can differ in their site and coverage, and their own records have the known errors."], "members": [{"member": "bare Co(0001)", "note": "1s of C in GaMe3, bonded to 3 H and Ga, and to Co of the surface; its sort is unchecked against measurements", "r²SCAN": 282.97, "RPBE": 283.09, "PBEsol": 283.12}, {"member": "bare Ru(0001)", "note": "1s of C in GaMe3, bonded to 3 H and Ga, and to Ru of the surface; its sort is unchecked against measurements", "r²SCAN": 283.41, "RPBE": 283.45, "PBEsol": 283.47}, {"member": "Ru(0001), with a quarter layer of O in hcp hollows (2×2)", "note": "1s of C in GaMe3, bonded to 3 H and Ga; the mean of 2 at 282.84 and 1 at 282.79 in r²SCAN; its sort is unchecked against measurements", "r²SCAN": 282.82, "RPBE": 282.92, "PBEsol": 282.87}, {"member": "bare Mo(110)", "note": "1s of C in GaMe3, bonded to 3 H and Ga, and to Mo of the surface; its sort is unchecked against measurements", "r²SCAN": 283.57, "RPBE": 283.62, "PBEsol": 283.65}, {"member": "Mo(110), with half a layer of O in threefold hollows (2×1)", "note": "1s of C in GaMe3, bonded to 3 H and Ga, and to Mo of the surface; its sort is unchecked against measurements", "r²SCAN": 283.33, "RPBE": 283.39, "PBEsol": 283.43}, {"member": "bare W(110)", "note": "1s of C in GaMe3, bonded to 3 H and Ga, and to W of the surface; its sort is unchecked against measurements", "r²SCAN": 283.35, "RPBE": 283.46, "PBEsol": 283.5}, {"member": "bare TiN(100)", "note": "1s of C in GaMe3, bonded to 3 H and Ga, and to Ti of the surface; its own record has a doubt; its sort is unchecked against measurements. With a hole in every cell the work function is under 2 eV, so the species probably draws too many electrons.", "r²SCAN": 284.61, "RPBE": 284.55, "PBEsol": 284.54}, {"member": "TiN(111), with a full layer of O in the places of the next N, and H on one O in three", "note": "1s of C in GaMe3, bonded to 3 H and Ga; its own record has a doubt; its sort is unchecked against measurements. With a hole in every cell the work function is under 2 eV, so the species probably draws too many electrons.", "r²SCAN": 284.02, "RPBE": 284.12, "PBEsol": 284.09}], "agreement": {"margin": 0.1, "all methods": {"on_each_member's_sign": {"agree": 8, "disagree": 0}, "on_each_pair's_order": {"agree": 25, "disagree": 0, "too_close_to_tell": 3}}, "RPBE against r²SCAN": {"on_each_member's_sign": {"agree": 8, "disagree": 0}, "on_each_pair's_order": {"agree": 25, "disagree": 0, "too_close_to_tell": 3}, "mean_difference": 0.065, "mean_absolute_difference_as_percent_of_the_mean_size": 0.0, "mean_absolute_difference_in_changes_between_members_as_percent_of_their_mean_size": 9.7}, "PBEsol against r²SCAN": {"on_each_member's_sign": {"agree": 8, "disagree": 0}, "on_each_pair's_order": {"agree": 25, "disagree": 0, "too_close_to_tell": 3}, "mean_difference": 0.0737, "mean_absolute_difference_as_percent_of_the_mean_size": 0.0, "mean_absolute_difference_in_changes_between_members_as_percent_of_their_mean_size": 11.7}}}, {"quantity": "shift from free GaMe3's C bonded to 3 H and Ga, in eV", "methods_and_checks": ["Plane-wave PAW DFT in VASP 6.6.1, as the difference of total energies with and without a core hole, corrected on a surface for the hole's periodic images. Each functional takes the same structure, which r²SCAN+rVV10 in our DFT code relaxed, mostly from a learned potential's proposal. Each element's binding energies are tied to one measured line, so the functionals' agreement on their size shows little, and it's their changes between members that test them. The runs have a frozen core, and on our test molecules r²SCAN's 2p shifts of Al, Si, P and S were on average 6 to 7% larger than all-electron PySCF's, by up to 0.6 eV, and some metals' were off by as large a share or more. A small shift whose initial- and final-state parts nearly cancel can be off by a larger one. A member with unlike atoms of an element gives the sort that its note names. Unless the quantity names an element, that atom can be of another element from one member to the next, as the one that binds comes first. Outside metals each face has its own zero, its vacuum level, so a change of binding energy between faces includes that of their potentials, and spectra wouldn't show it as it stands. Members can differ in their site and coverage, and their own records have the known errors."], "members": [{"member": "bare Co(0001)", "note": "1s of C in GaMe3, bonded to 3 H and Ga, and to Co of the surface; counted from free GaMe3's C bonded to 3 H and Ga; its sort is unchecked against measurements", "r²SCAN": -1.59, "RPBE": -1.68, "PBEsol": -1.45}, {"member": "bare Ru(0001)", "note": "1s of C in GaMe3, bonded to 3 H and Ga, and to Ru of the surface; counted from free GaMe3's C bonded to 3 H and Ga; its sort is unchecked against measurements", "r²SCAN": -1.12, "RPBE": -1.24, "PBEsol": -1.03}, {"member": "Ru(0001), with a quarter layer of O in hcp hollows (2×2)", "note": "1s of C in GaMe3, bonded to 3 H and Ga; the mean of 2 at -1.52 and 1 at -1.58 in r²SCAN; counted from free GaMe3's C bonded to 3 H and Ga; its sort is unchecked against measurements", "r²SCAN": -1.54, "RPBE": -1.62, "PBEsol": -1.51}, {"member": "bare Mo(110)", "note": "1s of C in GaMe3, bonded to 3 H and Ga, and to Mo of the surface; counted from free GaMe3's C bonded to 3 H and Ga; its sort is unchecked against measurements", "r²SCAN": -1.38, "RPBE": -1.5, "PBEsol": -1.29}, {"member": "Mo(110), with half a layer of O in threefold hollows (2×1)", "note": "1s of C in GaMe3, bonded to 3 H and Ga, and to Mo of the surface; counted from free GaMe3's C bonded to 3 H and Ga; its sort is unchecked against measurements", "r²SCAN": -1.15, "RPBE": -1.26, "PBEsol": -1.09}, {"member": "bare W(110)", "note": "1s of C in GaMe3, bonded to 3 H and Ga, and to W of the surface; counted from free GaMe3's C bonded to 3 H and Ga; its sort is unchecked against measurements", "r²SCAN": -1.31, "RPBE": -1.42, "PBEsol": -1.25}, {"member": "bare TiN(100)", "note": "1s of C in GaMe3, bonded to 3 H and Ga, and to Ti of the surface; counted from free GaMe3's C bonded to 3 H and Ga; its own record has a doubt; its sort is unchecked against measurements. With a hole in every cell the work function is under 2 eV, so the species probably draws too many electrons.", "r²SCAN": -2.26, "RPBE": -2.38, "PBEsol": -2.24}, {"member": "TiN(111), with a full layer of O in the places of the next N, and H on one O in three", "note": "1s of C in GaMe3, bonded to 3 H and Ga; counted from free GaMe3's C bonded to 3 H and Ga; its own record has a doubt; its sort is unchecked against measurements. With a hole in every cell the work function is under 2 eV, so the species probably draws too many electrons.", "r²SCAN": -2.07, "RPBE": -2.09, "PBEsol": -2.03}, {"member": "β-Si₃N₄(0001) with 6.0 NH₂ and 6.0 NH per nm²", "note": "1s of C in GaMe3, bonded to 3 H and Ga; counted from free GaMe3's C bonded to 3 H and Ga; its sort is unchecked against measurements", "r²SCAN": -2.39, "HSE06": -2.4, "PBEsol": -2.41}, {"member": "hydroxylated α-Al₂O₃(0001), with 15.3 bridging OH per nm²", "note": "1s of C in GaMe3, bonded to 3 H and Ga; counted from free GaMe3's C bonded to 3 H and Ga; its sort is unchecked against measurements", "r²SCAN": -1.57, "HSE06": -1.59, "PBEsol": -1.58}, {"member": "hydroxylated monoclinic HfO₂(-111), with 2.3 terminal OH and 2.3 bridging OH per nm²", "note": "1s of C in GaMe3, bonded to 3 H and Ga; the mean of 1 at -1.25 and 2 at -1.23 in r²SCAN; counted from free GaMe3's C bonded to 3 H and Ga; its sort is unchecked against measurements", "r²SCAN": -1.24, "HSE06": -1.24, "PBEsol": -1.28}, {"member": "amorphous SiO₂ with 4.1 OH per nm²", "note": "1s of C in GaMe3 (which has no bond to the surface), bonded to 3 H and Ga; the mean of 1 at -0.81 and 2 at -0.46 in r²SCAN; counted from free GaMe3's C bonded to 3 H and Ga; its sort is unchecked against measurements", "r²SCAN": -0.58, "HSE06": -0.58, "PBEsol": -0.62}, {"member": "α-cristobalite SiO₂(101) with 4.9 single silanols per nm²", "note": "1s of C in GaMe3, bonded to 3 H and Ga; counted from free GaMe3's C bonded to 3 H and Ga; its sort is unchecked against measurements", "r²SCAN": -0.77, "HSE06": -0.77, "PBEsol": -0.79}, {"member": "α-cristobalite SiO₂(101) with 2.4 OSiMe₃ and 2.4 OH per nm²", "note": "1s of C in GaMe3, bonded to 3 H and Ga; counted from free GaMe3's C bonded to 3 H and Ga; its sort is unchecked against measurements", "r²SCAN": -1.49, "HSE06": -1.51, "PBEsol": -1.54}], "agreement": {"margin": 0.1, "all methods": {"on_each_member's_sign": {"agree": 14, "disagree": 0}, "on_each_pair's_order": {"agree": 80, "disagree": 0, "too_close_to_tell": 11}}, "PBEsol against r²SCAN": {"on_each_member's_sign": {"agree": 14, "disagree": 0}, "on_each_pair's_order": {"agree": 80, "disagree": 0, "too_close_to_tell": 11}, "mean_difference": 0.025, "mean_absolute_difference_as_percent_of_the_mean_size": 3.5, "mean_absolute_difference_in_changes_between_members_as_percent_of_their_mean_size": 11.5}, "RPBE against r²SCAN": {"on_each_member's_sign": {"agree": 8, "disagree": 0}, "on_each_pair's_order": {"agree": 25, "disagree": 0, "too_close_to_tell": 3}, "mean_difference": -0.0963, "mean_absolute_difference_as_percent_of_the_mean_size": 6.2, "mean_absolute_difference_in_changes_between_members_as_percent_of_their_mean_size": 7.3}, "HSE06 against r²SCAN": {"on_each_member's_sign": {"agree": 6, "disagree": 0}, "on_each_pair's_order": {"agree": 14, "disagree": 0, "too_close_to_tell": 1}, "mean_difference": -0.00833, "mean_absolute_difference_as_percent_of_the_mean_size": 0.6, "mean_absolute_difference_in_changes_between_members_as_percent_of_their_mean_size": 1.5}}}, {"quantity": "shift from the substrate's own line, of a surface atom that the species has changed, in eV", "methods_and_checks": ["Plane-wave PAW DFT in VASP 6.6.1, as the difference of total energies with and without a core hole, corrected on a surface for the hole's periodic images. Each functional takes the same structure, which r²SCAN+rVV10 in our DFT code relaxed, mostly from a learned potential's proposal. Each element's binding energies are tied to one measured line, so the functionals' agreement on their size shows little, and it's their changes between members that test them. The runs have a frozen core, and on our test molecules r²SCAN's 2p shifts of Al, Si, P and S were on average 6 to 7% larger than all-electron PySCF's, by up to 0.6 eV, and some metals' were off by as large a share or more. A small shift whose initial- and final-state parts nearly cancel can be off by a larger one. A member with unlike atoms of an element gives the sort that its note names. Unless the quantity names an element, that atom can be of another element from one member to the next, as the one that binds comes first. Outside metals each face has its own zero, its vacuum level, so a change of binding energy between faces includes that of their potentials, and spectra wouldn't show it as it stands. Members can differ in their site and coverage, and their own records have the known errors."], "members": [{"member": "bare Co(0001)", "note": "2p3/2 of surface Co bonded to 9 Co, and to C and Ga of the species; its own record has a doubt; its sort is unchecked against measurements", "r²SCAN": -0.13, "RPBE": -0.17, "PBEsol": -0.17}, {"member": "bare Ru(0001)", "note": "3d5/2 of surface Ru bonded to 9 Ru, and to C and Ga of the species; its sort is unchecked against measurements", "r²SCAN": -0.29, "RPBE": -0.28, "PBEsol": -0.25}, {"member": "Ru(0001), with a quarter layer of O in hcp hollows (2×2)", "note": "3d5/2 of surface Ru bonded to H and 9 Ru; its sort is unchecked against measurements", "r²SCAN": -0.41, "RPBE": -0.38, "PBEsol": -0.35}, {"member": "bare Mo(110)", "note": "3d5/2 of surface Mo bonded to 10 Mo, and to C and Ga of the species; its sort is unchecked against measurements", "r²SCAN": -0.12, "RPBE": -0.14, "PBEsol": -0.13}, {"member": "Mo(110), with half a layer of O in threefold hollows (2×1)", "note": "3d5/2 of surface Mo bonded to H, O and 10 Mo, and to C of the species; its sort is unchecked against measurements", "r²SCAN": 0.29, "RPBE": 0.24, "PBEsol": 0.24}, {"member": "bare W(110)", "note": "4f7/2 of surface W bonded to H and 10 W, and to C and Ga of the species; its sort is unchecked against measurements", "r²SCAN": -0.07, "RPBE": -0.08, "PBEsol": -0.06}, {"member": "bare TiN(100)", "note": "2p3/2 of surface Ti bonded to 5 N, and to C of the species; its sort is unchecked against measurements", "r²SCAN": 0.08, "RPBE": 0.06, "PBEsol": 0.07}, {"member": "β-Si₃N₄(0001) with 6.0 NH₂ and 6.0 NH per nm²", "note": "1s of surface N bonded to 2 H and Si, and to Ga of the species; its sort is unchecked against measurements", "r²SCAN": 2.12, "HSE06": 2.13, "PBEsol": 1.96}, {"member": "hydroxylated α-Al₂O₃(0001), with 15.3 bridging OH per nm²", "note": "1s of surface O bonded to H and 2 Al, and to Ga of the species; its sort is unchecked against measurements", "r²SCAN": 1.8, "HSE06": 1.82, "PBEsol": 1.68}, {"member": "hydroxylated monoclinic HfO₂(-111), with 2.3 terminal OH and 2.3 bridging OH per nm²", "note": "1s of surface O bonded to H and Hf, and to Ga of the species; its sort is unchecked against measurements", "r²SCAN": 1.48, "HSE06": 1.45, "PBEsol": 1.34}, {"member": "α-cristobalite SiO₂(101) with 4.9 single silanols per nm²", "note": "1s of surface O bonded to H and Si, and to Ga of the species; its sort is unchecked against measurements", "r²SCAN": 0.81, "HSE06": 0.82, "PBEsol": 0.75}, {"member": "α-cristobalite SiO₂(101) with 2.4 OSiMe₃ and 2.4 OH per nm²", "note": "1s of surface O bonded to H and Si, and to Ga of the species; its sort is unchecked against measurements", "r²SCAN": 1.05, "HSE06": 1.05, "PBEsol": 0.97}], "agreement": {"margin": 0.1, "all methods": {"on_each_member's_sign": {"agree": 10, "disagree": 0, "too_close_to_tell": 2}, "on_each_pair's_order": {"agree": 61, "disagree": 0, "too_close_to_tell": 5}}, "PBEsol against r²SCAN": {"on_each_member's_sign": {"agree": 10, "disagree": 0, "too_close_to_tell": 2}, "on_each_pair's_order": {"agree": 61, "disagree": 0, "too_close_to_tell": 5}, "mean_difference": -0.0467, "mean_absolute_difference_as_percent_of_the_mean_size": 9.0, "mean_absolute_difference_in_changes_between_members_as_percent_of_their_mean_size": 8.2}, "RPBE against r²SCAN": {"on_each_member's_sign": {"agree": 5, "disagree": 0, "too_close_to_tell": 2}, "on_each_pair's_order": {"agree": 17, "disagree": 0, "too_close_to_tell": 4}, "mean_difference": -0.0143, "mean_absolute_difference_as_percent_of_the_mean_size": 12.9, "mean_absolute_difference_in_changes_between_members_as_percent_of_their_mean_size": 12.1}, "HSE06 against r²SCAN": {"on_each_member's_sign": {"agree": 5, "disagree": 0}, "on_each_pair's_order": {"agree": 10, "disagree": 0}, "mean_difference": 0.002, "mean_absolute_difference_as_percent_of_the_mean_size": 1.0, "mean_absolute_difference_in_changes_between_members_as_percent_of_their_mean_size": 3.3}}}, {"quantity": "Ga 2p3/2 binding energy from the clean face's vacuum level, in eV", "methods_and_checks": ["Plane-wave PAW DFT in VASP 6.6.1, as the difference of total energies with and without a core hole, corrected on a surface for the hole's periodic images. Each functional takes the same structure, which r²SCAN+rVV10 in our DFT code relaxed, mostly from a learned potential's proposal. Each element's binding energies are tied to one measured line, so the functionals' agreement on their size shows little, and it's their changes between members that test them. The runs have a frozen core, and on our test molecules r²SCAN's 2p shifts of Al, Si, P and S were on average 6 to 7% larger than all-electron PySCF's, by up to 0.6 eV, and some metals' were off by as large a share or more. A small shift whose initial- and final-state parts nearly cancel can be off by a larger one. A member with unlike atoms of an element gives the sort that its note names. Unless the quantity names an element, that atom can be of another element from one member to the next, as the one that binds comes first. Outside metals each face has its own zero, its vacuum level, so a change of binding energy between faces includes that of their potentials, and spectra wouldn't show it as it stands. Members can differ in their site and coverage, and their own records have the known errors."], "members": [{"member": "β-Si₃N₄(0001) with 6.0 NH₂ and 6.0 NH per nm²", "note": "2p3/2 of Ga in GaMe3, bonded to 3 C, and to N of the surface; its sort is unchecked against measurements", "r²SCAN": 1120.03, "HSE06": 1120.03, "PBEsol": 1119.92}, {"member": "hydroxylated α-Al₂O₃(0001), with 15.3 bridging OH per nm²", "note": "2p3/2 of Ga in GaMe3, bonded to 3 C, and to O of the surface; its sort is unchecked against measurements", "r²SCAN": 1120.93, "HSE06": 1120.93, "PBEsol": 1120.82}, {"member": "hydroxylated monoclinic HfO₂(-111), with 2.3 terminal OH and 2.3 bridging OH per nm²", "note": "2p3/2 of Ga in GaMe3, bonded to 3 C, and to O of the surface; its sort is unchecked against measurements", "r²SCAN": 1121.27, "HSE06": 1121.28, "PBEsol": 1121.14}, {"member": "amorphous SiO₂ with 4.1 OH per nm²", "note": "2p3/2 of Ga in GaMe3 (which has no bond to the surface), bonded to 3 C; its sort is unchecked against measurements", "r²SCAN": 1122.25, "HSE06": 1122.24, "PBEsol": 1122.11}, {"member": "α-cristobalite SiO₂(101) with 4.9 single silanols per nm²", "note": "2p3/2 of Ga in GaMe3, bonded to 3 C, and to O of the surface; its sort is unchecked against measurements", "r²SCAN": 1121.96, "HSE06": 1121.95, "PBEsol": 1121.83}, {"member": "α-cristobalite SiO₂(101) with 2.4 OSiMe₃ and 2.4 OH per nm²", "note": "2p3/2 of Ga in GaMe3, bonded to 3 C, and to O of the surface; its sort is unchecked against measurements", "r²SCAN": 1121.3, "HSE06": 1121.27, "PBEsol": 1121.15}], "agreement": {"margin": 0.1, "all methods": {"on_each_member's_sign": {"agree": 6, "disagree": 0}, "on_each_pair's_order": {"agree": 14, "disagree": 0, "too_close_to_tell": 1}}, "HSE06 against r²SCAN": {"on_each_member's_sign": {"agree": 6, "disagree": 0}, "on_each_pair's_order": {"agree": 14, "disagree": 0, "too_close_to_tell": 1}, "mean_difference": -0.00667, "mean_absolute_difference_as_percent_of_the_mean_size": 0.0, "mean_absolute_difference_in_changes_between_members_as_percent_of_their_mean_size": 1.7}, "PBEsol against r²SCAN": {"on_each_member's_sign": {"agree": 6, "disagree": 0}, "on_each_pair's_order": {"agree": 14, "disagree": 0, "too_close_to_tell": 1}, "mean_difference": -0.128, "mean_absolute_difference_as_percent_of_the_mean_size": 0.0, "mean_absolute_difference_in_changes_between_members_as_percent_of_their_mean_size": 2.0}}}, {"quantity": "C 1s binding energy from the clean face's vacuum level, in eV", "methods_and_checks": ["Plane-wave PAW DFT in VASP 6.6.1, as the difference of total energies with and without a core hole, corrected on a surface for the hole's periodic images. Each functional takes the same structure, which r²SCAN+rVV10 in our DFT code relaxed, mostly from a learned potential's proposal. Each element's binding energies are tied to one measured line, so the functionals' agreement on their size shows little, and it's their changes between members that test them. The runs have a frozen core, and on our test molecules r²SCAN's 2p shifts of Al, Si, P and S were on average 6 to 7% larger than all-electron PySCF's, by up to 0.6 eV, and some metals' were off by as large a share or more. A small shift whose initial- and final-state parts nearly cancel can be off by a larger one. A member with unlike atoms of an element gives the sort that its note names. Unless the quantity names an element, that atom can be of another element from one member to the next, as the one that binds comes first. Outside metals each face has its own zero, its vacuum level, so a change of binding energy between faces includes that of their potentials, and spectra wouldn't show it as it stands. Members can differ in their site and coverage, and their own records have the known errors."], "members": [{"member": "β-Si₃N₄(0001) with 6.0 NH₂ and 6.0 NH per nm²", "note": "1s of C in GaMe3, bonded to 3 H and Ga; its sort is unchecked against measurements", "r²SCAN": 287.19, "HSE06": 287.2, "PBEsol": 287.27}, {"member": "hydroxylated α-Al₂O₃(0001), with 15.3 bridging OH per nm²", "note": "1s of C in GaMe3, bonded to 3 H and Ga; its sort is unchecked against measurements", "r²SCAN": 288.0, "HSE06": 288.0, "PBEsol": 288.09}, {"member": "hydroxylated monoclinic HfO₂(-111), with 2.3 terminal OH and 2.3 bridging OH per nm²", "note": "1s of C in GaMe3, bonded to 3 H and Ga; the mean of 1 at 288.33 and 2 at 288.34 in r²SCAN; its sort is unchecked against measurements", "r²SCAN": 288.34, "HSE06": 288.36, "PBEsol": 288.39}, {"member": "amorphous SiO₂ with 4.1 OH per nm²", "note": "1s of C in GaMe3 (which has no bond to the surface), bonded to 3 H and Ga; the mean of 1 at 288.77 and 2 at 289.11 in r²SCAN; its sort is unchecked against measurements", "r²SCAN": 289.0, "HSE06": 289.02, "PBEsol": 289.05}, {"member": "α-cristobalite SiO₂(101) with 4.9 single silanols per nm²", "note": "1s of C in GaMe3, bonded to 3 H and Ga; its sort is unchecked against measurements", "r²SCAN": 288.81, "HSE06": 288.82, "PBEsol": 288.88}, {"member": "α-cristobalite SiO₂(101) with 2.4 OSiMe₃ and 2.4 OH per nm²", "note": "1s of C in GaMe3, bonded to 3 H and Ga; its sort is unchecked against measurements", "r²SCAN": 288.08, "HSE06": 288.09, "PBEsol": 288.14}], "agreement": {"margin": 0.1, "all methods": {"on_each_member's_sign": {"agree": 6, "disagree": 0}, "on_each_pair's_order": {"agree": 14, "disagree": 0, "too_close_to_tell": 1}}, "HSE06 against r²SCAN": {"on_each_member's_sign": {"agree": 6, "disagree": 0}, "on_each_pair's_order": {"agree": 14, "disagree": 0, "too_close_to_tell": 1}, "mean_difference": 0.0117, "mean_absolute_difference_as_percent_of_the_mean_size": 0.0, "mean_absolute_difference_in_changes_between_members_as_percent_of_their_mean_size": 1.1}, "PBEsol against r²SCAN": {"on_each_member's_sign": {"agree": 6, "disagree": 0}, "on_each_pair's_order": {"agree": 14, "disagree": 0, "too_close_to_tell": 1}, "mean_difference": 0.0667, "mean_absolute_difference_as_percent_of_the_mean_size": 0.0, "mean_absolute_difference_in_changes_between_members_as_percent_of_their_mean_size": 2.6}}}]}